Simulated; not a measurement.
{"formula": "EuTe", "space_group": "Fm-3m", "property": "the optical frequencies, with the atoms that move in each", "method": {"name": "lattice dynamics at Γ, starting from the crystal as relaxed in r²SCAN+D4", "program": "our DFT code", "run_in": "r²SCAN+D4", "as_run": ["Our DFT code calculated the vibrations at Γ from displacements in r²SCAN+D4, for the relaxed crystal, in its magnetic order."], "in_general": "The harmonic frequencies at the zone centre of the primitive cell are calculated in the ground state's own method and magnetic order, for a metal or an insulator. They leave out the longitudinal shift, anharmonicity and the rest of the zone, so they can't show that a crystal is stable. Against 15 or more crystals' measurements, r²SCAN's and HSE06's highest frequency was typically 2 or 3% off, more if soft. Our DFT code gives the force constants, or VASP the forces on displaced atoms, from which our own scripts take them. The scripts impose the crystal's symmetry and the acoustic sum rule, and find the modes.", "caveats": ["The ground state's runs didn't search the filling of the open d or f shell, so a state of lower energy, perhaps with a gap, may have been missed."]}, "notes": ["Our DFT code calculated the vibrations at Γ from displacements in r²SCAN+D4, for the relaxed crystal, in its magnetic order."], "structure": {"cell": {"a": 6.532}, "sites": [["Eu", "4a", 0, 0, 0], ["Te", "4b", 0.5, 0.5, 0.5]], "relaxed_in": "r²SCAN+D4", "starting_structure": "a measured one from the Crystallography Open Database"}, "values": {"lowest_optical_vibration_at_Γ_in_cm⁻¹": 113, "highest_vibration_at_Γ_without_the_longitudinal_shift_in_cm⁻¹": 113}, "notes_on_the_results": {"notes": ["Optical vibrations at Γ in cm⁻¹: 113 (×3). Its kinetic energy is 54% Te and 46% Eu.", "Each element's frequency in cm⁻¹, if one of its atoms moved in every primitive cell, all in step, with the other atoms held, as a root mean square over sites and directions: Eu 76 and Te 83. The root mean square of all the frequencies at Γ, with the three acoustic ones as zero, is 80 cm⁻¹."]}, "run_times": {"this_calculation": ["Our DFT code, r²SCAN+D4 finite-difference Γ-point phonons with their ground state (2 atoms, 14×14×14 k-mesh, spin-polarised): 65 s on 16 vCPUs (Intel Xeon)."]}}